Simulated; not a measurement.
{"formula": "Mg5Pd3", "space_group": "P-62m", "property": "plasma frequency and Fermi velocity", "method": {"name": "r²SCAN", "program": "The DFT code and BoltzTraP2 26.3.1", "known_error": "In our tests on 28 metals, its plasma frequencies missed the measured ones by 13% in the median and were mostly too high, most of all in the magnets Fe and FeSn, at 1.7 and 2.6 times the measured."}, "notes": ["BoltzTraP2 interpolated the bands from 144 irreducible k-points. The sums over the Fermi surface are at 300 K, without spin–orbit coupling. The plasma frequency is Drude's, unscreened. All electrons are taken to have one mean free path λ, which isn't calculated. Correlations that make electrons heavier are left out."], "structure": {"cell": {"a": 7.364, "c": 2.923}, "sites": [["Mg", "2c", "1/3", "2/3", 0], ["Mg", "3f", 0.2412, 0, 0], ["Pd", "3g", 0.6228, 0, 0.5]], "relaxed_in": "r²SCAN", "starting_structure": "a calculated one from the Alexandria database"}, "values": {"plasma_frequency_eV": 6.18, "rms_fermi_velocity_1e5_m_per_s": 8.37, "resistivity_times_mean_free_path_1e-16_ohm_m2": 11.8, "lowest_plasma_frequency_eV": 5.59, "highest_plasma_frequency_eV": 6.46, "resistivity_times_mean_free_path_along_best_axis_1e-16_ohm_m2": 11.7, "resistivity_times_mean_free_path_along_worst_axis_1e-16_ohm_m2": 11.9}, "ground_state": {"method": "r²SCAN", "program": "dft", "energy_above_hull_meV_per_atom": 40, "magnetic_order": "none"}, "notes_on_the_results": {"notes": ["The plasma frequency is 6.46 eV in the ab plane and 5.59 along c, with a root mean square of 6.18. On their own k-mesh, these sums have 0.36 states per eV and atom at the Fermi level.", "The resistivity times λ is 11.7 × 10⁻¹⁶ Ω m² in the ab plane and 11.9 along c, with a harmonic mean of 11.8."]}, "run_times": {"this_property": ["r²SCAN single point with band energies, 2 runs (8 atoms, 351 k-points): 35 s (bands at 72 k-points) and 47 s (bands at 144 k-points) on 4 vCPUs (Intel Xeon).", "r²SCAN single point with band energies (8 atoms, 351 k-points, bands at 320 k-points): 47 s on 16 vCPUs (Intel Xeon).", "BoltzTraP2, band interpolation and Boltzmann transport, 2 runs (8 atoms, 6 bands): 14 s (72 irreducible k-points) and 14 s (144 irreducible k-points) on 4 vCPUs (AMD EPYC).", "Together these used 20 vCPU-minutes."]}}